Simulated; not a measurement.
{"formula": "C12H8O10P2W2", "space_group": "P-1", "property": "refractive index and optical absorption", "method": {"name": "r²SCAN+rVV10 by independent particles, moved to HSE06's gap, without excitons, local fields, phonons or spin–orbit coupling", "program": "dft", "known_error": "In our tests on three crystals of molecules or rare-gas atoms the refractive index was 6 to 9% too high, partly because their relaxed cells are denser than the measured ones."}, "notes": ["If p, d or f levels of W form a band edge, spin–orbit coupling mixes them, which can shrink the spread between polarisations.", "The onsets rest on HSE06's gap, which is too narrow in such crystals, and leave out excitons, which lower a real edge and so take back much of that error, or reverse it. In our two tests, that gap lay 0.3 and 0.4 eV above the measured edge of absorption.", "Coordinates of k are in the reciprocal axes of the conventional cell.", "The remaining notes are on the crystal's structure and ground state.", "In a crystal of molecules, the gap in r²SCAN+rVV10 was typically 35 to 45% narrower than by G₀W₀ in our tests."], "values": {"refractive_index_at_long_wavelengths": 2.08, "electronic_permittivity": 4.31, "refractive_index_at_589_nm": 2.22, "refractive_index_at_589_nm_by_polarisation": {"at 33° from c": 2.1, "at 41° from b": 2.26, "at 29° from a": 2.28}, "birefringence_at_long_wavelengths": 0.137, "birefringence_at_589_nm": 0.176, "abbe_number": 9.7, "onset_of_direct_absorption_at_1_per_μm_eV": 3.63, "onset_above_band_gap_eV": 0.07, "onset_of_direct_absorption_at_10_per_μm_eV": 3.66, "direct_absorption_at_589_nm_per_μm": 0, "efficiency_of_an_ideal_solar_cell_0.5_μm_thick_by_direct_absorption_percent": 0.8}, "structure": {"cell": {"a": 6.532, "b": 7.984, "c": 9.435, "alpha": 83.49, "beta": 75.37, "gamma": 75.43}, "sites": [["W", "2i", 0.1961, 0.2049, 0.2786], ["H", "2i", 0.2709, 0.7547, -0.0065], ["H", "2i", 0.2901, 0.1572, 0.9152], ["H", "2i", 0.2973, 0.7834, 0.1722], ["H", "2i", 0.4701, 0.6066, 0.0721], ["C", "2i", 0.0282, 0.9159, 0.7495], ["C", "2i", 0.0208, 0.2737, 0.4782], ["C", "2i", 0.0336, 0.4315, 0.1956], ["C", "2i", 0.3628, 0.9811, 0.3652], ["C", "2i", 0.385, 0.7422, 0.0629], ["C", "2i", 0.4227, 0.3297, 0.3015], ["P", "2i", 0.4108, 0.1351, 0.0231], ["O", "2i", 0.0593, 0.4391, 0.8479], ["O", "2i", 0.081, 0.683, 0.4077], ["O", "2i", 0.1566, 0.9822, 0.7674], ["O", "2i", 0.4568, 0.8562, 0.4141], ["O", "2i", 0.4523, 0.5979, 0.6863]], "relaxed_in": "r²SCAN+rVV10", "starting_structure": "a measured one from the Crystallography Open Database"}, "ground_state": {"method": "r²SCAN+rVV10", "program": "dft", "energy_above_hull_meV_per_atom": 490, "magnetic_order": "none"}, "notes_on_the_results": {"notes": ["Every transition is moved up by 0.62 eV, which makes the least direct gap 3.63 eV, as in HSE06. The band gap in HSE06 is 3.56 eV, and without phonons nothing is absorbed between the two.", "The transition across r²SCAN+rVV10's least direct gap, at the zone-boundary point k = (0.5, 0.5, 0), is allowed: its Kane energy 2|p|²/m is 1.10 eV, as a mean over polarisations.", "Some polarisation reaches 1 per μm at 3.63 eV, and at 3.73 eV all of them do, a spread of 0.10 eV. The first polarisation lies at 26° from c and the last nearly perpendicular to the bc plane, 87° apart.", "Up to 11 eV, the mean ε₂, smoothed by 0.1 eV, has 6 peaks, of which the lowest in energy and the most prominent are 11 at 4.6 eV, 5.8 at 5.3 eV, 1.3 at 7.0 eV and 3.2 at 10.5 eV."]}, "run_times": {"this_property": ["HSE06 single point with band energies (34 atoms, 24 k-points, bands at 6 k-points): 18 s on 32 vCPUs (AMD EPYC).", "r²SCAN+rVV10 single point with independent-particle optics (34 atoms, 48 k-points, 24-point k-mesh for the optics, 187 bands, k·p interpolation between the k-points): 48 s on 16 vCPUs (AMD EPYC).", "r²SCAN+rVV10 single point with independent-particle optics (34 atoms, 48 k-points, 1 k-point for the optics, 63 empty bands): 26 s on 16 vCPUs (AMD EPYC).", "Together these used 29 vCPU-minutes."]}}